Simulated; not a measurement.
{"property": "capture of carriers at a defect's level", "host": "monoclinic HfO₂", "formula": "HfO2", "space_group": "P2_1/c", "defect": "Si on a site of Hf next to Sr on a site of Hf", "symbol": "Si_Hf–Sr_Hf", "level": "(-1/-2)", "method": "Every value is calculated by DFT, and not measured, in our plane-wave PAW DFT code. Each is under its method's name: the screened hybrid HSE06; DD-r²SCAN, which is r²SCAN with a share of 1/ε∞ = 0.22 of unscreened exact exchange; the middle-range hybrid HISS; or plain r²SCAN, whose gap is too narrow. The cell has 144 sites, on r²SCAN's lattice, with one mean-value k-point and smooth cutoffs centred on 510 eV (HSE06 and HISS) and 540 eV (DD-r²SCAN and r²SCAN). Each charge's start came from a search of many sites, shapes and spins in r²SCAN and HSE06, on an earlier build. HSE06 relaxed those starts. To find two states that a downhill path joins, one charge's structure is then given the other charge and relaxed. Each method relaxed both states at those spins, and followed each along the line through the minima, with closed shells kept unpolarised. Lower electronic states were searched for at both minima's structures, and not at the other points. The points take a looser SCF tolerance than the default, which moved a test's energy by under 0.2 meV. Where the carrier leaves its orbital on the defect, the difference of the two curves is extended as a straight line. Levels have Kumagai and Oba's correction (Phys. Rev. B 89, 195205), and count from that method's own band edges. The ions beyond the cell are added, as a second vibration that a point charge displaces, to the relaxation energies, Huang–Rhys factors, light, barriers and cross-sections. Cross-sections follow Alkauskas, Yan and Van de Walle (Phys. Rev. B 90, 075202), on each method's anharmonic curves. All take HSE06's electron–phonon coupling with the bands within 26 meV of the edge, uncorrected for the cell's charge, and a point charge's Sommerfeld factor at HSE06's harmonic mean mass. That analysis is by our own code. There is no spin–orbit coupling, dispersion term, vibrational entropy or narrowing of the gap by vibrations.", "lab_check": {"result": "This kind missed most of the marks that were set before it was compared with measurements. Only its levels passed. The figures are HSE06's, mostly for Si, Ge and GaN, and no gate oxide or silicon nitride was checked.", "levels": "Passed in HSE06 and DD-r²SCAN, and missed in the other two. 55 of 57 were found, and missed by 0.13 eV on average (10% of the gap), and by up to 0.67. DD-r²SCAN's missed by 0.13, HISS's by 0.18 and r²SCAN's by 0.28. Differences within a host missed by 0.14 eV, which is 90% of their mean size, though those over 0.2 eV had the right sign in 93% of pairs. The only three in oxides (Ga₂O₃ and ZnO) were all about 0.4 eV too shallow (34 to 71% of their depth). HSE06's gaps of GaN and AlN are 8% too narrow, and the other hybrids' 5 to 16% too wide. Oxides' gaps may be further off.", "relaxation_energies": "Missed. 20 were too large by 0.17 eV on average (53% of the measured mean), as an offset and not a factor, and the other hybrids' were larger still. In GaN about 0.07 eV of that comes from how the measured ones are defined. Changes within a host were good to 28%, and those over 0.1 eV had the right sign in 96% of pairs. Ten phonon energies were 37% too low, largely as they leave out the ions beyond the cell.", "light": "Missed. All 16 energies were too low, by 0.45 eV on average (17%; DD-r²SCAN's missed by 12% and HISS's by 11%) and by up to 1.3 in ZnO, though changes over 0.2 eV within a host all had the right sign. Ten widths in GaN were within 11% on average, but their order was unreliable.", "cross_sections": "Missed badly. 30 of 44 got a value. The 16 that release under three times their relaxation energy were off by a median factor of 10, and by up to 10⁵. The other 14 were off by a median factor of about 6,000, and by up to 10¹⁰ or more, nearly all too low, as were all 7 at attractive centres.", "barriers": "Missed. The cross-sections' own had a value for only 11, which missed by 0.02 eV on average, or as much as their size. Of the 16 classical barriers on the curves, 8 were under 0.1 eV, and the rest were 0.12 to 2.3 eV. So a high barrier or a small cross-section here doesn't show that the real capture is slow."}, "known_error": "A random sample, of 69 levels of 25 defects, was repeated in HSE06 in a cell about twice as large, at one k-point. In gaps over 2 eV the levels moved by 0.3% of the gap on average, the relaxation energies by 1.5% of their mean and the barriers by 5% of theirs. In narrower gaps those were 1.3%, 7% and 27%, the last mostly in a few cases. Cross-sections typically moved under twofold, but at worst by over 10⁵ (in Ge). By the later, fuller set of those repeats, about one in nine distances between the minima, and one in seven Huang–Rhys factors, moved by 10% or more. Searching 26 crossings in all coordinates changed their barriers by about 20% of their mean, and lowered 5 by over 0.1 eV. In a small cell, VASP's HSE06 repeated 172 sums of the two relaxation energies to 0.3% of their mean in the wider gaps, and to 0.5% in the narrower. In one more it ended in another electronic state, and was 55% higher. A barrier that rests on an extended curve is rough. Searching 61 defects again, with three times the random moves, found a lower state at 7 of their 183 stable charges (4%).", "definitions": "Q is the mass-weighted distance along the straight line from the higher charge's minimum (x = 0) to the lower's (x = 1). A charge's relaxation energy is its energy at the other's structure above its own minimum. Its phonon energy is from the cell's curvature along Q about that minimum, and its Huang–Rhys factor counts the phonons in its relaxation. A barrier on the curves is the least classical energy at which the two states meet, with the carrier at its band's edge. Tunnelling or a crossing off the line can make a real activation energy far lower, and a repulsive centre's field adds to it. Marcus's is (released − λ)²/4λ, for the mean relaxation energy λ, where the two are within twofold. A capture is inverted if it releases more than the final charge's relaxation energy. Light's energies are vertical ones, between the level and that band's edge. They're given where they lie in the gap and both charges keep the carrier on the defect, and don't show that it glows. A width is at half height, for a Gaussian. It takes one vibration along the line for all those in the cell, and so is narrower than they would give wherever soft and stiff ones both take part. A cross-section is for direct capture by many phonons alone, into one final structure, and is the coefficient over √(3kT/m), with the density-of-states mass. It leaves out capture through excited or hydrogen-like states, other vibrations, Auger capture and light, so a real one can be far larger. The carrier is taken to be in its band, though many oxides trap holes by themselves. A host's atom between the sites, with an empty site beside it, has sometimes just swung aside by about 1 Å, with its bonds whole. A small v is a vacancy.", "notes_with_values_in_HSE06_unless_they_name_another_method": ["In this host HSE06 traps a hole with no defect, about 0.11 eV from its band's edge. So a defect binds one only by as much as its level is deeper than that.", "Some of these results are doubtful; see the notes after them."], "band_gap_eV": {"HSE06": 5.72, "DD-r²SCAN": 6.58, "HISS": 6.58, "r²SCAN": 4.59}, "level_above_valence_band_eV": {"HSE06": 1.62, "DD-r²SCAN": 2.07, "HISS": 2.06, "r²SCAN": 0.97}, "distance_between_the_minima_u½Å": {"HSE06": 3.25, "DD-r²SCAN": 3.27, "HISS": 3.26, "r²SCAN": 3.15}, "longest_move_of_an_atom_Å": {"HSE06": 0.26, "DD-r²SCAN": 0.27, "HISS": 0.27, "r²SCAN": 0.26}, "part_of_each_relaxation_energy_from_ions_beyond_the_cell_eV": 0.28, "states": [{"charge": -1, "net_spin_μB": 1, "structure_in_HSE06": "One Si lies 0.46 Å from a 7-fold site of Hf, with 5 O at 1.66 to 1.84 Å. One Sr lies 0.36 Å from a 7-fold site of Hf, with 7 O at 2.27 to 2.61 Å. Those two atoms are 3.74 Å apart.", "relaxation_is_a_rough_one_from_an_extended_curve_in": "HSE06, DD-r²SCAN and r²SCAN", "relaxation_energy_eV": {"HSE06": 1.36, "DD-r²SCAN": 1.43, "HISS": 1.49, "r²SCAN": 1.2}, "phonon_energy_meV": {"HSE06": 32, "DD-r²SCAN": 32, "HISS": 34, "r²SCAN": 29}, "Huang_Rhys_factor": {"HSE06": 37.0, "DD-r²SCAN": 39.0, "HISS": 39.0, "r²SCAN": 35.0}}, {"charge": -2, "net_spin_μB": 0, "structure_in_HSE06": "One Si lies 0.42 Å from a 7-fold site of Hf, with 5 O at 1.67 to 1.86 Å. One Sr lies 0.32 Å from a 7-fold site of Hf, with 7 O at 2.28 to 2.58 Å. Those two atoms are 3.67 Å apart.", "relaxation_energy_eV": {"HSE06": 1.7, "DD-r²SCAN": 1.75, "HISS": 1.87, "r²SCAN": 1.49}, "phonon_energy_meV": {"HSE06": 32, "DD-r²SCAN": 32, "HISS": 34, "r²SCAN": 31}, "Huang_Rhys_factor": {"HSE06": 48.0, "DD-r²SCAN": 49.0, "HISS": 51.0, "r²SCAN": 42.0}}], "electron_capture": {"reaction": "Si_Hf–Sr_Hf(-1) + e⁻ → Si_Hf–Sr_Hf(-2)", "centre": "repulsive", "energy_released_eV": {"HSE06": 4.1, "DD-r²SCAN": 4.51, "HISS": 4.52, "r²SCAN": 3.62}, "Marcus's_barrier_eV": {"HSE06": 1.08, "DD-r²SCAN": 1.34, "HISS": 1.2, "r²SCAN": 0.96}, "emitted_light_eV": {"HSE06": 2.4, "DD-r²SCAN": 2.76, "HISS": 2.65, "r²SCAN": 2.13}, "its_width_at_0_K_eV": {"HSE06": 0.66, "DD-r²SCAN": 0.67, "HISS": 0.7, "r²SCAN": 0.62}, "absorbed_light_that_frees_the_carrier_eV": {"HISS": 6.0}, "direct_multiphonon_cross_section_at_300_K_cm²": {"HSE06": "under 1e-24", "DD-r²SCAN": "under 1e-24", "HISS": "under 1e-24", "r²SCAN": 3e-24}, "in_HSE06": {"coupling_eV_per_u½Å": 0.026, "coupling_taken_at": "Si_Hf–Sr_Hf(-1)", "Sommerfeld_factor_at_300_K": 0.009}}, "hole_capture": {"reaction": "Si_Hf–Sr_Hf(-2) + h⁺ → Si_Hf–Sr_Hf(-1)", "centre": "attractive", "energy_released_eV": {"HSE06": 1.62, "DD-r²SCAN": 2.07, "HISS": 2.06, "r²SCAN": 0.97}, "barrier_rests_on_an_extended_curve_in": "HSE06, DD-r²SCAN, HISS and r²SCAN", "barrier_on_the_curves_eV": {"HSE06": 0.01, "DD-r²SCAN": 0.08, "HISS": 0.07, "r²SCAN": 0.01}, "Marcus's_barrier_eV": {"HSE06": 0.0, "DD-r²SCAN": 0.04, "HISS": 0.02, "r²SCAN": 0.03}, "emitted_light_eV": {"HISS": 0.57}, "absorbed_light_that_frees_the_carrier_eV": {"HSE06": 3.32, "DD-r²SCAN": 3.82, "HISS": 3.92, "r²SCAN": 2.46}, "doubts_on_the_cross_section": "The coupling along the line is very weak, as it is where symmetry forbids it, so other vibrations, or a band just past the edge, may carry the capture. An attractive centre often captures much faster through its hydrogen-like states.", "direct_multiphonon_cross_section_at_300_K_cm²": {"HSE06": 9.6e-15, "DD-r²SCAN": 1.7e-15, "HISS": 2.2e-15, "r²SCAN": 7.7e-15}, "its_range_among_the_hybrids_in_decades": 0.8, "in_HSE06": {"coupling_eV_per_u½Å": 0.0035, "coupling_taken_at": "Si_Hf–Sr_Hf(-1)", "Sommerfeld_factor_at_300_K": 30.0, "coefficient_at_300_K_cm³_per_s": 6.3e-08, "cross_section_cm²": {"150 K": 1.8e-14, "450 K": 6.3e-15}, "its_activation_energy_near_300_K_eV": -0.03}}, "agreement_between_methods": {"the_level_lies": {"in the gap's lower half": "HSE06, DD-r²SCAN, HISS and r²SCAN"}, "the_lower_barrier_on_the_curves_is": {"the hole's": "HSE06, DD-r²SCAN, HISS and r²SCAN"}, "the_electron's_capture_is": {"inverted": "HSE06, DD-r²SCAN, HISS and r²SCAN"}, "the_hole's_capture_is": {"inverted": "HSE06, DD-r²SCAN and HISS", "not inverted": "r²SCAN"}, "range_of_λ_among_the_hybrids_as_percent_of_its_mean": 9}, "atoms_in_HSE06": {"orbital_that_takes_the_carrier": "By Löwdin's projections at x = 0.5 and one k-point, which can make like atoms differ, it has 44% on O13 (mostly p) and 37% on O2 (mostly p), and 7% on the half of the atoms that is furthest from the defect.", "bonds_and_near_distances_that_change_most_Å_from_-1_to_-2": ["O2–O13 2.08 → 2.46", "O2–Sr1 2.614 → 2.451", "Hf1–O2 2.264 → 2.151", "Hf1–O14 2.084 → 2.189", "Hf2–O13 2.099 → 2.008", "O3–Si1 1.769 → 1.858", "Hf3–O13 2.155 → 2.076"], "columns": "atom | place at x = 0, in Å from the defect's middle | move to x = 1, in Å | moments at x = 0 and 1, in μB | Bader charges likewise", "nearest_atoms": ["Si1 | -1.23 -1.38 0.27 | 0.07 0.07 -0.04 | 0.01 0.00 | 3.28 3.27", "Sr1 | 1.23 1.38 -0.27 | 0.04 0.01 0.01 | 0.01 0.00 | 1.61 1.60", "O1 | 0.27 -2.10 0.34 | 0.00 -0.06 0.05 | 0.01 0.00 | -1.53 -1.53", "O2 | -0.98 0.05 -0.66 | 0.26 -0.02 -0.01 | 0.43 0.00 | -1.25 -1.56", "O3 | -2.31 -2.40 1.23 | 0.01 0.01 -0.01 | 0.00 0.00 | -1.53 -1.51", "O4 | -0.72 -0.43 1.75 | 0.01 -0.01 0.04 | 0.02 0.00 | -1.48 -1.48", "O5 | -1.99 -2.27 -1.15 | 0.01 0.04 -0.01 | 0.00 0.00 | -1.51 -1.51", "O6 | 0.31 3.34 0.40 | 0.01 0.01 0.01 | 0.00 0.00 | -1.35 -1.35", "O7 | 2.27 -0.05 1.22 | 0.01 -0.01 0.01 | 0.00 0.00 | -1.40 -1.40", "O8 | 0.63 2.24 -2.39 | -0.02 0.00 0.02 | 0.00 0.00 | -1.35 -1.36", "O9 | 2.69 -0.08 -1.58 | 0.02 -0.01 -0.01 | 0.00 0.00 | -1.40 -1.40", "O10 | 2.68 2.69 1.39 | 0.01 0.01 0.01 | 0.00 0.00 | -1.40 -1.40", "O11 | 3.12 2.75 -1.42 | 0.02 0.00 0.00 | 0.00 0.00 | -1.40 -1.41", "O12 | -3.14 0.22 1.17 | 0.03 -0.01 -0.04 | 0.00 0.00 | -1.38 -1.39", "O13 | -2.76 0.23 -1.73 | -0.12 0.06 -0.09 | 0.47 0.00 | -1.06 -1.35", "Hf1 | -1.03 1.17 -2.62 | -0.02 -0.10 0.11 | -0.01 0.00 | 2.74 2.75", "Hf2 | -3.19 -1.41 -2.96 | -0.02 0.07 0.02 | 0.01 0.00 | 2.76 2.75", "Hf3 | -3.60 1.60 -0.29 | 0.00 -0.04 -0.05 | 0.00 0.00 | 2.77 2.77", "O14 | -1.67 2.63 -3.97 | -0.01 -0.02 0.03 | 0.00 0.00 | -1.40 -1.41", "O15 | -4.40 2.31 -2.20 | -0.08 0.07 0.01 | 0.01 0.00 | -1.36 -1.36"]}, "curves_in_HSE06": {"columns": "x | Q in u½Å | the cell's energy in eV above its own minimum, of Si_Hf–Sr_Hf(-1) | of Si_Hf–Sr_Hf(-2). Brackets mark a point that the curve leaves out, as one charge's electrons are changing their state there or before it, and a dash one that wasn't obtained.", "points": ["-1.26 | -4.11 | 2.627 | (7.722)", "-0.96 | -3.14 | 1.428 | 5.988", "-0.66 | -2.15 | 0.624 | 4.177", "-0.35 | -1.12 | 0.160 | 2.655", "0.00 | 0.00 | 0.000 | 1.415", "0.25 | 0.81 | 0.076 | 0.777", "0.50 | 1.63 | 0.288 | 0.338", "0.75 | 2.44 | 0.615 | 0.083", "1.00 | 3.25 | (1.025) | 0.000", "1.32 | 4.31 | (1.375) | 0.133", "1.69 | 5.50 | – | 0.591", "2.07 | 6.74 | – | 1.391", "2.48 | 8.06 | – | 2.591"]}, "host_crystal": {"primitive_cell_Å": ["5.1136 0.0000 -0.0068", "0.0000 5.1816 0.0000", "-0.8647 0.0000 5.2237"], "supercell_matrix": [[-1, 2, -1], [1, 2, 1], [2, -1, -1]], "nearest_image_Å": 12.4, "means_over_directions_in_r²SCAN": {"optical_permittivity": 4.55, "static_permittivity": 17.6, "mean_longitudinal_optical_phonon_meV": 83}, "masses_of_one_band_and_valley_in_HSE06": {"electron": {"density_of_states": 1.6, "harmonic_mean": 1.3}, "hole": {"density_of_states": 3.1, "harmonic_mean": 2.7}}}, "notes_on_the_results": {"notes_with_values_in_HSE06_unless_they_name_another_method": ["Si_Hf–Sr_Hf(-1) is never the lowest charge (a negative U), by at least 0.12 eV: 0 and -2 are equal at 1.65 eV from the valence band's edge.", "This Si_Hf–Sr_Hf(-2) lies 0.09 eV above the lowest that was found at that charge, and so is metastable. The level between the two charges' lowest states is at 1.53 eV from the valence band's edge."]}, "run_times": ["HSE06 relaxation and search for lower electronic states in our DFT code, 4 runs (144 atoms): 30 to 43 s each on one H100.", "HSE06 in our DFT code: both charges' relaxations, the points of both curves, and the searches for lower electronic states (144 atoms): 223 s on one H100.", "HSE06 relaxation of the perfect supercell, and band edges in the primitive cell, in our DFT code (144 atoms): 19 s on one H200.", "HSE06 electron–phonon couplings with the band edges in our DFT code (144 atoms): 156 s on one H100.", "DD-r²SCAN in our DFT code: both charges' relaxations, the points of both curves, and the searches for lower electronic states (144 atoms): 285 s on one H100.", "DD-r²SCAN relaxation of the perfect supercell, and band edges in the primitive cell, in our DFT code (144 atoms): 17 s on one H200.", "HISS in our DFT code: both charges' relaxations, the points of both curves, and the searches for lower electronic states (144 atoms): 277 s on one H100.", "HISS relaxation of the perfect supercell, and band edges in the primitive cell, in our DFT code (144 atoms): 49 s on one H200.", "r²SCAN in our DFT code: both charges' relaxations, the points of both curves, and the searches for lower electronic states (144 atoms): 1,209 s on 32 vCPUs (AMD EPYC 9755).", "r²SCAN relaxation of the perfect supercell, and band edges in the primitive cell, in our DFT code (144 atoms): 20 s on 32 vCPUs (AMD EPYC)."]}